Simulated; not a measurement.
{"formula": "ErPtIn", "space_group": "P-62m", "property": "plasma frequency and Fermi velocity", "method": {"name": "r²SCAN", "program": "Our DFT code and BoltzTraP2 26.3.1", "known_error": "In our tests on 28 metals, its plasma frequencies missed the measured ones by 13% in the median and were mostly too high, most of all in the magnets Fe and FeSn, at 1.7 and 2.6 times the measured."}, "notes": ["BoltzTraP2 interpolated the bands from 594 irreducible k-points. The sums over the Fermi surface are at 300 K, without spin–orbit coupling. The plasma frequency is Drude's, unscreened. All electrons are taken to have one mean free path λ, which isn't calculated. Correlations that make electrons heavier are left out.", "The remaining notes are on the crystal's structure and ground state.", "Er is calculated as trivalent, with its 4f electrons held in the core, so their moment and levels are left out. Its PAW file is pslibrary's, regenerated with an added f projector that was set by agreement with VASP.", "The ground state's values with spin–orbit coupling are our DFT code's without it, plus the changes that VASP finds in r²SCAN, since our DFT code can't add it with our PAW files that hold 4f electrons in the core."], "caution": "The crystal's structure or ground state is in some doubt; see the notes after the results.", "structure": {"cell": {"a": 7.597, "c": 3.804}, "sites": [["Er", "3f", 0.4054, 0, 0], ["Pt", "1a", 0, 0, 0], ["Pt", "2d", "1/3", "2/3", 0.5], ["In", "3g", 0.7382, 0, 0.5]], "relaxed_in": "r²SCAN", "starting_structure": "a measured one from the Crystallography Open Database"}, "values": {"plasma_frequency_eV": 3.93, "rms_fermi_velocity_1e5_m_per_s": 4.0, "resistivity_times_mean_free_path_1e-16_ohm_m2": 15.6, "lowest_plasma_frequency_eV": 3.16, "highest_plasma_frequency_eV": 5.14, "resistivity_times_mean_free_path_along_best_axis_1e-16_ohm_m2": 9.3, "resistivity_times_mean_free_path_along_worst_axis_1e-16_ohm_m2": 23.6}, "ground_state": {"method": "r²SCAN", "program": "our DFT code", "energy_above_hull_meV_per_atom": 0, "magnetic_order_without_4f_moments": "none"}, "notes_on_the_results": {"notes": ["The plasma frequency is 3.16 eV in the ab plane and 5.14 along c, with a root mean square of 3.93. On their own k-mesh, these sums have 0.78 states per eV and atom at the Fermi level.", "The resistivity times λ is 23.6 × 10⁻¹⁶ Ω m² in the ab plane and 9.30 along c, with a harmonic mean of 15.6.", "The remaining notes are on the crystal's structure and ground state.", "Learned potentials relaxed some other structures of this formula and put them higher, and DFT didn't calculate them, so one may still be lower."]}, "run_times": {"this_property": ["Our DFT code, r²SCAN single point with band energies, 2 runs (9 atoms, 270 k-points): 24 s (bands at 49 k-points) and 26 s (bands at 108 k-points) on 4 vCPUs (AMD EPYC).", "Our DFT code, r²SCAN single point with band energies, 5 runs (9 atoms, 270 k-points): from 16 s (bands at 247 k-points) to 54 s (bands at 594 k-points) on 16 vCPUs (AMD EPYC), summing to 2.4 min.", "BoltzTraP2, band interpolation and Boltzmann transport, 4 runs (9 atoms, 6 bands): from 7 s (108 irreducible k-points) to 16 s (594 irreducible k-points) on 4 vCPUs (AMD EPYC), summing to 43 s.", "Together these used 45 vCPU-minutes."]}}